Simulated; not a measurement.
{"formula": "Ag2Ga2GeO6", "space_group": "C2/m", "property": "Bader charges", "method": {"name": "r²SCAN, with Bader's analysis of the density", "program": "our DFT code", "known_error": "In our tests on over 100 crystals, our DFT code's and VASP's mean charges of an element differed by 0.01 e in the median, and by about 0.3 e at most, in perchlorates, where our DFT code's match a calculation with all the electrons."}, "notes": ["A Bader charge is not an oxidation state: in a salt it's usually smaller, and in an alloy it also counts how the atoms share the space.", "Our own script averages the atoms' charges, and gives any maximum of the density on a bond between two like atoms of a non-metal or metalloid to those atoms.", "The remaining notes are on the crystal's structure and ground state.", "r²SCAN puts Cu's and Ag's filled d levels too high, so such a compound's gap is typically 0.8 to 1.5 eV too narrow, and can close."], "values": {"mean_charges_e": {"Ag": 0.59, "Ga": 1.99, "Ge": 2.49, "O": -1.27}, "mean_basin_volumes_Å3": {"Ag": 21.9, "Ga": 7.1, "Ge": 6.2, "O": 12.5}}, "structure": {"cell": {"a": 5.076, "b": 8.806, "c": 6.344, "beta": 101.43}, "sites": [["Ag", "4g", 0, 0.1659, 0], ["Ga", "4h", 0, 0.3377, 0.5], ["Ge", "2c", 0, 0, 0.5], ["O", "4i", 0.3538, 0, 0.6552], ["O", "8j", 0.1175, 0.1634, 0.3379]], "relaxed_in": "r²SCAN", "starting_structure": "a calculated one from the Alexandria database"}, "ground_state": {"method": "r²SCAN", "program": "our DFT code", "energy_above_hull_meV_per_atom": 53, "magnetic_order": "none"}, "run_times": {"this_property": ["Our DFT code, r²SCAN single point with Bader charges (11 atoms, 300 k-points): 25 s on 4 vCPUs (AMD EPYC)."]}}